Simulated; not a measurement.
{"formula": "BaSr3S4", "space_group": "P4/mmm", "property": "surface energy and band edges", "of": {"face": "(1 1 0)", "termination": "BaSr3S4, with BaSr3S4 at 3.06 Å beneath it as cut"}, "method": {"name": "r²SCAN+rVV10 on a slab, with HSE06 for the band edges that are marked so", "program": "dft", "known_error": "In our tests on ten faces, ionisation energies were on average 0.4 eV off in HSE06 and 0.8 in r²SCAN, and up to 1.1 and 1.7 too low (MgO), and seven faces' affinities 0.3 and 0.4 eV off on average, and up to 0.9 and 1.2; the surface energy is untested."}, "notes": ["The band edges are the crystal's own, and leave out the face's states in the gap.", "The cut breaks 8.0 Sr–S (3.06 Å) and 2.7 Ba–S (3.06 Å) bonds per nm², for the two new faces together.", "The slab is bare and stoichiometric. A learned potential (PET-OMat) chose its cut and starting positions, from which r²SCAN+rVV10 relaxed it, with its middle held. A reconstruction may have been missed.", "The remaining notes are on the crystal's structure and ground state.", "The gap in r²SCAN+rVV10 is typically 20 to 30% too narrow, by our tests."], "caution": "The crystal's structure or ground state is in some doubt; see the notes after the results.", "structure": {"cell": {"a": 4.333, "c": 12.228}, "sites": [["Ba", "1a", 0, 0, 0], ["Sr", "1b", 0, 0, 0.5], ["Sr", "2h", 0.5, 0.5, 0.2544], ["S", "1c", 0.5, 0.5, 0], ["S", "1d", 0.5, 0.5, 0.5], ["S", "2g", 0, 0, 0.2568]], "relaxed_in": "r²SCAN+rVV10", "starting_structure": "a calculated one from the Open Quantum Materials Database", "slab": {"atoms": 48, "thickness_A": 18.4, "surface_cell": {"a": 6.13, "b": 12.23, "gamma": 90.0}}}, "values": {"surface_energy_J_per_m2": 0.5, "ionisation_energy_eV": 4.72, "electron_affinity_eV": 2.06, "ionisation_energy_hse06_eV": 5.07, "electron_affinity_hse06_eV": 1.79, "gap_at_face_eV": 2.48, "filled_surface_states_above_valence_top_eV": 0.18, "tensile_surface_stress_averaged_over_directions_N_per_m": 0.9, "outer_atoms_move_out_from_slab_middle_A": {"Ba": 0.19, "Sr": -0.16, "S": {"least": -0.1, "greatest": 0.14}}}, "ground_state": {"method": "r²SCAN+rVV10", "program": "dft", "energy_above_hull_meV_per_atom": 23, "magnetic_order": "none"}, "notes_on_the_results": {"notes": ["The remaining notes are on the crystal's structure and ground state.", "Another structure of this formula, one from Alexandria in space group Cmmm, lies 7 meV per atom below the crystal."]}, "run_times": {"this_property": ["The learned potential PET-OMat, first guess at the structure, which DFT may not use (8 atoms): 9 s on 4 vCPUs (Intel Xeon).", "The learned potential PET-OMat, screening and relaxations of candidate slabs, 3 runs (at most 128 atoms): from 38 s (1 face) to 2.3 min (14 faces) on 16 vCPUs (AMD EPYC), summing to 3.6 min.", "r²SCAN+rVV10 single point, 10 runs: from 9 s (8 atoms, 50 k-points) to 27 s (32 atoms, 2 k-points, cell with vacuum) on 4 vCPUs, summing to 2.5 min.", "r²SCAN+rVV10 single point, 8 runs (cell with vacuum): from 12 s (32 atoms, 8 k-points) to 50 s (96 atoms, 4 k-points) on 16 vCPUs (AMD EPYC), summing to 3.5 min.", "r²SCAN+rVV10 relaxation in a fixed cell (8 atoms, 16 k-points, cell with vacuum, 4 steps): 18 s on 4 vCPUs (Intel Xeon).", "r²SCAN+rVV10 relaxation in a fixed cell, 7 runs (cell with vacuum): from 14 s (16 atoms, 16 k-points, 5 steps) to 1.8 min (64 atoms, 3 k-points, 4 steps) on 16 vCPUs, summing to 4.8 min.", "r²SCAN+rVV10 single point with band energies, 4 runs (cell with vacuum): from 32 s (16 atoms, 25 k-points, bands at 23 k-points) to 2.0 min (96 atoms, 4 k-points, bands at 10 k-points) on 16 vCPUs, summing to 5.0 min.", "r²SCAN+rVV10 single point with band energies (8 atoms, 36 k-points, bands at 1 k-point): 9 s on 4 vCPUs (Intel Xeon).", "HSE06 single point with band energies (8 atoms, 36 k-points, bands at 1 k-point): 9 s on 16 vCPUs (AMD EPYC).", "HSE06 single point, 4 runs (cell with vacuum): from 8 s (8 atoms, 9 k-points) to 3.0 min (64 atoms, 2 k-points) on 16 vCPUs, summing to 4.0 min.", "Together these used 5.8 vCPU-hours.", "These runs were for 4 cuts of its faces together."]}}